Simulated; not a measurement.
{"material": "amorphous Si₆₇Zr₁₈Al₁₅ oxide", "family": "silicate glasses and oxynitrides", "design": {"base": "Si", "second": "Al", "second_percent": 15, "third": "Zr", "third_percent": 18, "fourth": null, "fourth_percent": 0, "nitrogen": 0}, "nominal_atomic_percent": {"Al": 5.13, "O": 65.81, "Si": 22.91, "Zr": 6.15}, "method": "One cell of this glass, which learned potentials quenched from the melt and DFT then relaxed. One cell's values scatter about the glass's. Springs kept the hot anions from pairing. So fast a quench leaves more disorder than a real glass has, and the composition may really crystallise or unmix. VASP then calculated the cells in r²SCAN+rVV10 at one k-point, without spin. A cell counts as relaxed if no force is over 0.15 eV/Å. A learned potential proposes how the ions follow a strain or a field, and directions in which it slides are pinned. That can leave one cell's modulus a fifth too high. The moduli are Voigt's averages, an upper bound. Neighbours are counted within 1.32 times the cation's usual distance to its three nearest anions, and their means are over the cations. The mean bond length averages each kind of bond's median. The formation energy is from the elements' crystals and molecules, whose runs had their own cutoff and k-meshes, with no correction. The electrons' responses are plain r²SCAN's. The spectrum is of independent electrons on a finer mesh, with the empty bands raised by HSE06's shift. Tauc's line is fitted where α is 30,000 to 200,000 per cm, and no gap is given where it ends well below the cells' lowest transitions. The index is at 633 nm, from ε∞ in a finite field, with that spectrum's dispersion.", "check_against_measurements": {"summary": "Against measurements on dense films and bulk glasses of oxides and oxynitrides, this method's mean error, and its root-mean-square error in a change, were: density 1% low and 5% (45 cases); Young's modulus 18% low and 21% (29 cases); index 1% high and 3% (34 cases); dielectric constant κ 3% low and 37% (76 cases); Tauc gap 13% low and 23% (31 cases, and 1 with no value). Over amorphous materials of all sorts, they were 1% high and 2% for 50 bond lengths, and 1% high and 13% for 53 coordination numbers. No formation energy or thermal conductivity was compared.", "properties": {"density": {"bar": "met", "least_change_taken_as_resolved": "12%"}, "Young's modulus": {"bar": "missed, with an error in a change of 21% (23% among films), against a bar of 11% and 64% for predicting no change", "least_change_taken_as_resolved": "26%"}, "refractive index": {"bar": "missed, with an error in a change of 4.1% among films, against a bar of 3.5% and 19% for predicting no change", "least_change_taken_as_resolved": "7%"}, "dielectric constant κ": {"bar": "missed, with an error in a change of 37% (45% among films), against a bar of 15% and 90% for predicting no change", "least_change_taken_as_resolved": "57%"}, "Tauc gap": {"bar": "missed, with an error in a change of 23%, against a bar of 9% and 39% for predicting no change", "least_change_taken_as_resolved": "26%"}, "mean bond length": {"bar": "missed, with an error in a change of 2.7% among films, against a bar of 2% and 22% for predicting no change", "least_change_taken_as_resolved": "4%"}, "mean coordination number": {"bar": "missed, with an error in a change of 13% (15% among films), against a bar of 10% and 69% for predicting no change", "least_change_taken_as_resolved": "17%"}}}, "atoms_in_the_cell": {"Al": 6, "O": 67, "Si": 23, "Zr": 6}, "density_g_per_cm3": 2.86, "youngs_modulus_gpa": 81.961, "mean_coordination": 4.429, "mean_bond_length_angstrom": 1.763, "formation_energy_ev_per_atom": -3.077, "static_dielectric_constant": 5.985, "refractive_index": 1.611, "tauc_gap_ev": 5.947, "bulk_modulus_gpa": 49.416, "shear_modulus_gpa": 33.493, "electronic_dielectric_constant": 2.553, "hse06_gap_between_levels_at_gamma_ev": 6.095, "failures": [], "structure_from_the_learned_potential": {"cubic_cell_side_angstrom": 11.242, "positions_angstrom": {"Al": [[7.834, 0.226, 10.753], [7.277, 8.788, 10.63], [9.895, 2.351, 6.584], [2.634, 4.589, 3.921], [7.313, 4.134, 7.462], [0.977, 2.036, 2.486]], "O": [[9.467, 9.904, 5.29], [11.19, 7.963, 5.085], [2.582, 5.608, 8.362], [11.115, 5.705, 6.264], [8.067, 7.727, 4.876], [9.875, 3.045, 10.839], [4.467, 3.302, 8.004], [2.913, 9.15, 3.27], [1.447, 7.04, 1.18], [4.415, 0.788, 0.737], [5.573, 9.026, 7.778], [2.271, 3.502, 5.686], [7.908, 9.749, 3.218], [8.19, 7.436, 11.018], [7.166, 10.134, 0.654], [3.632, 9.421, 0.731], [0.664, 1.824, 9.995], [0.714, 10.245, 5.909], [8.203, 9.971, 9.647], [1.207, 1.201, 4.083], [5.675, 8.315, 10.246], [3.035, 4.763, 2.162], [1.932, 6.055, 4.614], [7.026, 3.37, 4.659], [0.872, 6.774, 9.901], [8.126, 1.679, 0.744], [0.372, 11.076, 8.378], [3.366, 2.156, 10.091], [6.777, 1.372, 9.861], [3.349, 8.211, 8.859], [1.697, 7.559, 6.847], [4.291, 9.746, 5.591], [6.787, 2.454, 7.181], [7.482, 4.351, 9.14], [11.02, 8.804, 10.888], [5.962, 1.17, 4.946], [8.892, 4.232, 6.621], [10.709, 1.628, 1.762], [3.929, 7.09, 1.71], [4.4, 4.513, 4.643], [5.526, 3.655, 11.225], [10.027, 2.586, 8.293], [4.14, 6.57, 6.793], [2.609, 0.379, 6.655], [5.019, 2.633, 2.739], [6.908, 9.936, 5.726], [8.449, 7.018, 2.344], [5.508, 9.017, 2.477], [8.652, 1.503, 5.718], [2.73, 5.273, 10.989], [10.339, 6.352, 0.617], [8.105, 4.938, 0.791], [3.793, 0.589, 3.677], [9.29, 5.487, 4.292], [9.717, 0.341, 10.755], [1.259, 3.477, 3.499], [6.654, 5.798, 3.859], [10.303, 8.92, 7.599], [5.37, 0.247, 7.317], [0.619, 4.268, 9.444], [4.415, 10.556, 9.726], [2.012, 2.213, 1.038], [2.14, 11.184, 10.902], [10.714, 3.368, 5.24], [6.251, 0.35, 2.567], [6.081, 4.929, 6.425], [0.376, 1.634, 6.418]], "Si": [[9.744, 1.652, 0.518], [9.97, 4.82, 5.57], [2.772, 6.077, 1.217], [8.732, 6.411, 0.858], [2.984, 7.137, 7.714], [1.697, 5.415, 9.724], [3.699, 10.812, 11.218], [10.894, 2.984, 9.546], [6.045, 4.653, 4.794], [8.114, 6.513, 3.819], [6.681, 10.101, 2.241], [0.264, 7.32, 0.072], [8.053, 9.346, 4.777], [2.023, 1.541, 10.742], [4.755, 9.004, 9.159], [5.532, 10.078, 6.546], [7.14, 2.032, 5.634], [0.926, 6.785, 5.62], [5.258, 1.213, 3.479], [1.069, 0.23, 6.994], [1.03, 2.599, 5.031], [3.946, 8.668, 2.13], [10.687, 9.187, 6.044]], "Zr": [[3.853, 4.555, 6.738], [7.452, 3.497, 10.867], [5.157, 1.556, 8.698], [10.304, 9.904, 9.385], [4.126, 2.839, 0.987], [2.751, 10.584, 4.735]]}}, "structure_relaxed_by_dft": {"cubic_cell_side_angstrom": 11.212, "positions_angstrom": {"Al": [[7.804, 0.222, 10.727], [7.264, 8.753, 10.596], [9.858, 2.345, 6.553], [2.639, 4.574, 3.913], [7.296, 4.133, 7.441], [0.976, 2.027, 2.483]], "O": [[9.442, 9.898, 5.299], [11.156, 7.946, 5.06], [2.566, 5.603, 8.323], [11.104, 5.688, 6.247], [8.053, 7.716, 4.867], [9.825, 3.038, 10.814], [4.461, 3.31, 7.992], [2.907, 9.08, 3.283], [1.46, 7.027, 1.177], [4.406, 0.808, 0.733], [5.582, 8.997, 7.778], [2.274, 3.494, 5.671], [7.913, 9.736, 3.207], [8.19, 7.4, 10.956], [7.149, 10.094, 0.65], [3.64, 9.402, 0.753], [0.645, 1.823, 9.979], [0.713, 10.219, 5.91], [8.164, 9.946, 9.608], [1.208, 1.187, 4.074], [5.654, 8.277, 10.248], [3.031, 4.738, 2.147], [1.942, 6.048, 4.592], [7.014, 3.367, 4.629], [0.863, 6.768, 9.871], [8.087, 1.662, 0.762], [0.369, 11.049, 8.376], [3.344, 2.151, 10.047], [6.765, 1.378, 9.833], [3.337, 8.197, 8.846], [1.698, 7.563, 6.817], [4.258, 9.692, 5.608], [6.769, 2.46, 7.153], [7.474, 4.347, 9.117], [10.98, 8.79, 10.885], [5.919, 1.182, 4.933], [8.874, 4.218, 6.596], [10.677, 1.625, 1.771], [3.947, 7.054, 1.693], [4.39, 4.505, 4.614], [5.495, 3.653, 11.167], [9.977, 2.559, 8.266], [4.143, 6.572, 6.766], [2.613, 0.383, 6.657], [4.984, 2.634, 2.738], [6.877, 9.923, 5.698], [8.431, 7.026, 2.323], [5.512, 8.981, 2.498], [8.625, 1.483, 5.686], [2.715, 5.247, 10.947], [10.326, 6.309, 0.622], [8.073, 4.918, 0.808], [3.772, 0.552, 3.649], [9.276, 5.483, 4.268], [9.684, 0.34, 10.727], [1.263, 3.467, 3.485], [6.639, 5.798, 3.831], [10.281, 8.87, 7.589], [5.357, 0.248, 7.303], [0.594, 4.26, 9.398], [4.416, 10.532, 9.71], [2.001, 2.199, 1.036], [2.133, 11.144, 10.877], [10.686, 3.358, 5.212], [6.235, 0.351, 2.553], [6.073, 4.928, 6.395], [0.373, 1.632, 6.402]], "Si": [[9.704, 1.642, 0.531], [9.952, 4.813, 5.547], [2.775, 6.055, 1.205], [8.717, 6.387, 0.849], [2.982, 7.134, 7.688], [1.678, 5.403, 9.681], [3.696, 10.789, 11.201], [10.84, 2.975, 9.516], [6.032, 4.648, 4.762], [8.1, 6.512, 3.796], [6.675, 10.072, 2.237], [0.263, 7.302, 0.082], [8.037, 9.336, 4.769], [2.009, 1.531, 10.711], [4.75, 8.976, 9.152], [5.513, 10.044, 6.542], [7.116, 2.028, 5.607], [0.933, 6.775, 5.595], [5.227, 1.203, 3.46], [1.071, 0.236, 6.994], [1.032, 2.589, 5.02], [3.953, 8.627, 2.141], [10.66, 9.161, 6.036]], "Zr": [[3.856, 4.558, 6.715], [7.424, 3.483, 10.838], [5.131, 1.556, 8.687], [10.266, 9.87, 9.365], [4.098, 2.865, 0.987], [2.731, 10.527, 4.729]]}}, "run_times": ["melt and quench on the learned potential PET-MAD-S 1.6 (with VASP's single points, to correct its pressure), 6 runs (97 to 102 atoms): 4,701 to 4,982 s each on 4 vCPUs (AMD EPYC).", "r²SCAN+rVV10 relaxation in VASP, 6 runs (97 to 102 atoms): 253 to 795 s each on 16 vCPUs (AMD EPYC, Intel Xeon).", "r²SCAN response to a field in VASP, 4 runs (97 to 102 atoms): 1,482 to 2,244 s each on 16 vCPUs (AMD EPYC, Intel Xeon).", "r²SCAN response to a field in VASP (again, by damped steps, as the Born charges had missed their sum rule), 2 runs (100 to 102 atoms): 2,080 to 2,965 s each on 16 vCPUs (AMD EPYC).", "r²SCAN+rVV10 force constants in VASP, 4 runs (97 to 102 atoms): 522 to 708 s each on 16 vCPUs (AMD EPYC, Intel Xeon).", "r²SCAN+rVV10 elastic constants in VASP, 5 runs (97 to 102 atoms): 765 to 1,140 s each on 16 vCPUs (AMD EPYC).", "HSE06 levels in VASP, 4 runs (97 to 102 atoms): 124 to 203 s each on 16 vCPUs (AMD EPYC, Intel Xeon).", "r²SCAN optical spectrum in VASP, 4 runs (97 to 102 atoms): 416 to 919 s each on 16 vCPUs (AMD EPYC).", "r²SCAN+rVV10 elastic constants in VASP, with no result: 1,124 s on 16 vCPUs (AMD EPYC)."]}